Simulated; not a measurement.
{"material": "amorphous SiO₂/largely crystalline HfO₂ with an oxide layer of Sm, at 3.6×10¹⁴ cations/cm²", "family": "thinner and thicker dipole layers between amorphous silica and largely crystalline hafnia", "design": {"dopant": "Sm", "codopant": null, "share": 50, "cations": 4}, "added_cations_1e14_per_cm2": {"Sm": 3.63}, "method": "Learned potentials made this structure. NEP89 quenched the two films, and PET-MAD relaxed them, and then, with every mass set to 25 u, melted the middle of the stack at 5000 K, held it at 3200 K for 4.5 ps, cooled it to 1400 K in 9 ps and then to 100 K, and relaxed it. r²SCAN in our DFT code at 500 eV (PAW, Γ point, dipole correction) then relaxed it for up to 12 steps, towards 0.12 eV/Å. Atoms tagged 0 stayed where the potentials put them, and those tagged 2 moved as one body. The undoped stacks' and crystalline oxides' values were calculated beforehand in our DFT code, with the same PAW files. A threshold shift is the vacuum step of a blank, which is the same stack with a layer of HfO₂, less this stack's. The learned potential is poor for open 4f shells, so it melted Y in place of Sm, and only the DFT relaxation tells the two apart. There Sm is trivalent, with its 4f electrons held in the core, so their levels are left out of the gap. The blank's layer has as many cations as this one. What HSE06 adds to the blank is taken from a blank with eight. No cell was tested for whether bonds still join the silica to the hafnia.", "check_against_measurements": "At this dose the method failed its check. With La, Al and Y, mean shifts from the blank were 0.165 V off, where predicting no shift gives 0.166, though the three came out in the measured order. From the stack with no layer, which wasn't the check's zero, they were 0.05 V off. The measured values were interpolated or scaled from other doses, and the other elements and quantities are unchecked at this one. No measured shift was compared for Sm.", "limits": "There is no silicon channel, gate metal or fixed charge, and the layer was put at the interface by hand. The potentials have no explicit long-range electrostatics. PET-MAD's energies favour large dipoles more than r²SCAN's do, so it probably exaggerates differences between layers. The slab's free faces can set its gap. The melt's height is fixed by an assumed volume for each oxide, which the added thickness mostly repeats.", "note": "This is one small glass. Its step scatters from glass to glass by 0.6 to 1.2 V, depending on the layer, so only the mean of many is a prediction. A state's shares are as our DFT code divides it among the atoms, and another division would give other shares.", "caution": "Some of these results are doubtful; see the notes after them.", "zero_of_the_shifts": "The blank only adds HfO₂ to HfO₂, which should shift nothing, yet its vacuum step lies 0.21 ± 0.05 V from that of the stack with no layer, for an unknown cause. So the zero of these shifts is unsure by about that much, and those from the blank were mostly more negative than the measured ones.", "threshold_shift_of_all_cells_V": {"mean": -0.344, "standard_error": 0.074, "cells": 128, "mean_from_the_stack_with_no_layer": -0.13}, "r2SCAN": {"vacuum_step_hafnia_less_silica_eV": -0.276, "slab_gap_eV": 3.953, "highest_filled_state_shares": {"Si": 0.0, "O": 0.95, "Hf": 0.05, "Sm": 0.0}, "lowest_empty_state_shares": {"Si": 0.03, "O": 0.59, "Hf": 0.21, "Sm": 0.17}, "threshold_shift_V": -0.885, "largest_force_left_eV_per_angstrom": 0.048, "dopants": {"Sm": {"effective_coordination_number": 5.49, "oxygen_bond_angstrom": 2.343, "share_of_its_oxygens_on_Si": 0.5, "share_of_its_oxygens_on_Hf": 0.68}}, "Si_O_Si_bridges": 41, "oxygens_on_one_Si": 14, "O_O_bonds": 0}, "structure_from_the_learned_potentials": {"cell_angstrom": [10.5, 10.5, 28.0], "elements": "Si Si O O Si O O Si O Si Si Si O O O O Si Si O O O O Si O O O O O Si O Si O O O O O Si O Si O Si O O O O O O O O O Si O Si Si Si Si O Si O O O O O Si Si O O O O O O Si O Hf O Hf O O O O O O O O O Hf O Hf Hf O O O O O O Hf Hf O Hf Hf O O O O O O Hf Hf O Hf Hf Hf O O Hf O Hf O O Hf O Hf O O Hf Hf O Hf O O O O O O Hf O O O O Hf O Hf O O O Sm Sm O O Sm Sm O O O", "tags": "0110000100011010001011010101101001010110101110000001011100011110110101012221211111212112122112121111211222211121222122222222121122211122112211111111111111", "positions_angstrom": [[4.136, 7.156, 6.45], [0.36, 8.56, 13.429], [9.328, 2.992, 13.921], [8.192, 3.64, 8.768], [0.783, 10.255, 6.102], [3.46, 0.611, 9.134], [5.888, 6.121, 8.668], [1.977, 5.175, 10.839], [10.328, 5.417, 8.047], [1.398, 2.364, 6.595], [1.23, 7.497, 6.021], [6.053, 7.165, 11.855], [10.088, 8.377, 11.991], [1.045, 3.868, 6.171], [2.364, 1.27, 11.866], [9.166, 0.664, 8.967], [3.33, 0.616, 7.526], [4.938, 7.411, 9.065], [4.957, 7.348, 10.645], [4.761, 0.127, 6.987], [0.797, 10.045, 13.927], [6.752, 3.349, 13.374], [5.347, 4.935, 7.646], [5.601, 8.506, 12.646], [4.253, 4.158, 8.556], [5.809, 5.886, 12.743], [7.31, 9.97, 7.203], [1.25, 6.305, 9.998], [8.87, 8.197, 10.933], [4.71, 5.647, 6.331], [8.514, 3.118, 10.279], [0.608, 2.029, 7.976], [0.932, 1.259, 5.466], [1.059, 0.279, 9.965], [3.703, 7.352, 8.009], [4.901, 3.048, 10.924], [5.804, 9.42, 7.271], [7.596, 1.844, 10.781], [8.222, 3.978, 13.235], [8.168, 1.87, 6.821], [0.08, 1.335, 9.296], [9.794, 10.191, 6.698], [9.762, 8.001, 14.499], [8.186, 9.672, 10.819], [2.176, 3.631, 10.212], [0.265, 6.257, 5.578], [1.03, 7.616, 7.65], [5.348, 8.243, 6.203], [2.071, 10.156, 7.12], [5.714, 8.797, 8.775], [7.937, 3.423, 7.195], [10.103, 2.619, 10.229], [8.584, 0.428, 7.445], [4.373, 9.471, 12.204], [3.873, 3.93, 10.114], [1.695, 5.873, 13.706], [6.418, 3.913, 7.018], [10.377, 4.962, 6.484], [2.784, 7.264, 5.593], [3.58, 5.358, 10.909], [1.571, 7.448, 13.387], [8.603, 4.105, 11.588], [2.441, 0.668, 16.019], [0.256, 6.779, 8.815], [8.231, 0.536, 11.674], [7.629, 7.235, 11.356], [2.973, 2.084, 6.897], [9.552, 7.615, 9.539], [0.846, 8.879, 5.251], [0.604, 5.409, 14.832], [8.918, 4.305, 6.24], [2.616, 0.272, 10.551], [3.559, 0.356, 22.685], [10.179, 7.354, 21.222], [6.045, 2.104, 20.922], [9.025, 5.599, 18.563], [6.042, 5.604, 20.929], [4.72, 7.515, 19.036], [3.726, 9.819, 13.632], [7.239, 0.511, 15.737], [2.209, 0.551, 18.764], [9.724, 4.826, 16.771], [0.793, 9.102, 20.929], [3.088, 5.366, 14.191], [0.791, 5.605, 20.935], [0.759, 3.5, 16.024], [7.283, 0.61, 12.985], [2.266, 2.105, 22.314], [2.701, 0.894, 14.097], [8.807, 3.853, 22.69], [8.768, 2.11, 20.726], [1.93, 8.714, 17.64], [7.131, 9.33, 18.156], [3.521, 2.111, 20.73], [9.928, 7.318, 19.088], [10.178, 3.854, 21.219], [3.411, 2.148, 18.503], [4.301, 2.223, 13.792], [1.1, 10.428, 17.21], [9.179, 2.086, 18.544], [6.043, 9.103, 20.926], [7.109, 5.27, 18.449], [10.16, 1.914, 16.704], [3.519, 9.102, 20.733], [3.557, 3.854, 22.688], [8.765, 5.603, 20.733], [2.265, 5.603, 22.318], [6.018, 0.318, 17.196], [5.609, 5.187, 16.254], [9.017, 8.97, 18.327], [2.264, 9.102, 22.317], [9.294, 6.319, 15.37], [8.807, 0.357, 22.68], [8.806, 7.354, 22.692], [7.514, 9.102, 22.314], [9.768, 9.71, 16.649], [10.182, 0.354, 21.213], [6.366, 3.853, 22.739], [3.516, 5.603, 20.732], [7.516, 2.105, 22.31], [3.556, 7.353, 22.687], [4.931, 0.355, 21.215], [6.368, 0.356, 22.74], [1.116, 3.852, 22.746], [3.592, 9.162, 18.61], [7.514, 5.603, 22.317], [5.014, 0.266, 11.474], [5.649, 1.871, 12.382], [1.118, 0.355, 22.74], [1.116, 7.356, 22.749], [6.366, 7.354, 22.742], [4.834, 9.191, 16.934], [7.334, 2.226, 17.975], [9.939, 0.268, 19.006], [4.928, 3.854, 21.214], [8.768, 9.1, 20.731], [1.411, 2.584, 14.342], [4.768, 0.402, 19.03], [0.794, 2.106, 20.926], [4.928, 7.352, 21.216], [2.12, 3.274, 17.386], [5.988, 3.782, 17.64], [9.928, 3.826, 19.102], [4.676, 3.739, 19.064], [1.245, 5.002, 12.3], [0.563, 2.61, 12.335], [5.023, 4.603, 14.195], [4.862, 2.107, 17.019], [3.074, 9.307, 11.133], [9.022, 0.702, 14.688], [6.051, 7.276, 17.421], [8.365, 7.135, 17.025], [8.258, 5.397, 14.014], [9.676, 0.903, 12.27]]}, "structure_after_r2SCAN": {"cell_angstrom": [10.5, 10.5, 28.0], "elements": "Si Si O O Si O O Si O Si Si Si O O O O Si Si O O O O Si O O O O O Si O Si O O O O O Si O Si O Si O O O O O O O O O Si O Si Si Si Si O Si O O O O O Si Si O O O O O O Si O Hf O Hf O O O O O O O O O Hf O Hf Hf O O O O O O Hf Hf O Hf Hf O O O O O O Hf Hf O Hf Hf Hf O O Hf O Hf O O Hf O Hf O O Hf Hf O Hf O O O O O O Hf O O O O Hf O Hf O O O Sm Sm O O Sm Sm O O O", "tags": "0110000100011010001011010101101001010110101110000001011100011110110101012221211111212112122112121111211222211121222122222222121122211122112211111111111111", "positions_angstrom": [[4.136, 7.156, 6.45], [0.386, 8.618, 13.337], [9.412, 3.06, 13.904], [8.192, 3.64, 8.768], [0.783, 10.255, 6.102], [3.46, 0.611, 9.134], [5.888, 6.121, 8.668], [2.026, 5.221, 10.814], [10.328, 5.417, 8.047], [1.398, 2.364, 6.595], [1.23, 7.497, 6.021], [6.071, 7.095, 11.834], [10.109, 8.421, 11.907], [1.045, 3.868, 6.171], [2.452, 1.25, 11.832], [9.166, 0.664, 8.967], [3.33, 0.616, 7.526], [4.938, 7.411, 9.065], [4.959, 7.377, 10.644], [4.761, 0.127, 6.987], [0.858, 10.097, 13.807], [6.842, 3.234, 13.306], [5.347, 4.935, 7.646], [5.564, 8.358, 12.723], [4.253, 4.158, 8.556], [5.875, 5.72, 12.571], [7.31, 9.97, 7.203], [1.294, 6.336, 9.965], [8.867, 8.202, 10.89], [4.71, 5.647, 6.331], [8.531, 3.121, 10.267], [0.608, 2.029, 7.976], [0.932, 1.259, 5.466], [1.068, 0.277, 9.96], [3.703, 7.352, 8.009], [4.879, 2.983, 10.908], [5.804, 9.42, 7.271], [7.602, 1.848, 10.746], [8.259, 3.98, 13.206], [8.168, 1.87, 6.821], [0.083, 1.326, 9.29], [9.794, 10.191, 6.698], [9.782, 8.071, 14.405], [8.178, 9.664, 10.734], [2.178, 3.655, 10.221], [0.265, 6.257, 5.578], [1.03, 7.616, 7.65], [5.348, 8.243, 6.203], [2.071, 10.156, 7.12], [5.714, 8.797, 8.775], [7.937, 3.423, 7.195], [10.109, 2.636, 10.168], [8.584, 0.428, 7.445], [4.402, 9.387, 12.195], [3.884, 3.905, 10.11], [1.723, 5.971, 13.663], [6.418, 3.913, 7.018], [10.377, 4.962, 6.484], [2.784, 7.264, 5.593], [3.631, 5.357, 10.874], [1.606, 7.532, 13.302], [8.65, 4.115, 11.563], [2.433, 0.66, 15.997], [0.256, 6.779, 8.815], [8.256, 0.52, 11.601], [7.642, 7.241, 11.344], [2.973, 2.084, 6.897], [9.536, 7.594, 9.506], [0.846, 8.879, 5.251], [0.61, 5.489, 14.748], [8.918, 4.305, 6.24], [2.628, 0.238, 10.541], [3.537, 0.426, 22.588], [10.157, 7.423, 21.125], [6.023, 2.174, 20.825], [9.018, 5.667, 18.475], [6.021, 5.673, 20.832], [4.689, 7.587, 18.931], [3.754, 9.794, 13.608], [7.146, 0.548, 15.621], [2.185, 0.623, 18.722], [9.745, 4.913, 16.682], [0.772, 9.172, 20.832], [3.126, 5.515, 14.159], [0.77, 5.674, 20.838], [0.745, 3.558, 15.957], [7.32, 0.532, 12.913], [2.244, 2.174, 22.217], [2.717, 0.853, 14.088], [8.786, 3.922, 22.593], [8.746, 2.179, 20.629], [1.879, 8.766, 17.604], [7.1, 9.416, 18.049], [3.499, 2.181, 20.633], [9.906, 7.392, 18.992], [10.157, 3.924, 21.122], [3.394, 2.213, 18.431], [4.363, 2.132, 13.738], [1.067, 10.482, 17.203], [9.147, 2.15, 18.477], [6.022, 9.173, 20.83], [7.117, 5.298, 18.346], [10.143, 1.988, 16.642], [3.498, 9.172, 20.636], [3.535, 3.923, 22.591], [8.744, 5.673, 20.636], [2.243, 5.672, 22.222], [5.974, 0.395, 17.116], [5.595, 5.175, 16.174], [8.968, 9.034, 18.26], [2.243, 9.172, 22.22], [9.298, 6.38, 15.291], [8.786, 0.426, 22.583], [8.784, 7.423, 22.595], [7.492, 9.172, 22.218], [9.746, 9.764, 16.578], [10.16, 0.424, 21.116], [6.344, 3.922, 22.643], [3.494, 5.673, 20.635], [7.494, 2.174, 22.213], [3.534, 7.423, 22.59], [4.91, 0.424, 21.118], [6.347, 0.425, 22.643], [1.094, 3.922, 22.649], [3.562, 9.232, 18.534], [7.492, 5.672, 22.22], [5.118, 0.131, 11.445], [5.694, 1.776, 12.328], [1.097, 0.424, 22.643], [1.094, 7.426, 22.652], [6.344, 7.424, 22.645], [4.758, 9.303, 16.835], [7.315, 2.246, 17.877], [9.919, 0.331, 18.911], [4.906, 3.923, 21.118], [8.746, 9.17, 20.635], [1.521, 2.624, 14.332], [4.741, 0.481, 18.94], [0.772, 2.175, 20.83], [4.907, 7.421, 21.119], [2.088, 3.329, 17.318], [5.984, 3.816, 17.585], [9.901, 3.888, 19.002], [4.654, 3.802, 18.978], [1.298, 5.09, 12.268], [0.647, 2.667, 12.28], [5.003, 4.478, 14.138], [4.827, 2.187, 16.923], [3.087, 9.275, 11.12], [9.046, 0.693, 14.667], [5.977, 7.326, 17.206], [8.361, 7.201, 16.923], [8.233, 5.402, 13.986], [9.698, 0.916, 12.16]]}, "notes_on_the_results": {"known_limit": "Where our DFT code holds a lanthanide's 4f shell in the core, it uses pslibrary's PAW files with an added f projector. That projector was set by agreement with VASP, so a repeat in VASP isn't wholly independent. "}, "run_times": ["melt and quench of 2 cells with the learned potential PET-MAD, 64 runs (154 atoms): 2,962 to 6,970 s each on 4 vCPUs (AMD EPYC).", "r²SCAN relaxation in our DFT code, 128 runs (154 atoms): 125 to 928 s each on 16 vCPUs (AMD EPYC, Intel Xeon).", "HSE06 single point in our DFT code, 4 runs (154 atoms): 391 to 704 s each on 16 vCPUs (AMD EPYC, Intel Xeon)."]}